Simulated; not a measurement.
{"material": "amorphous Si₇₅B₁₆Zr₉ oxynitride with 25% N", "family": "silicate glasses and oxynitrides", "design": {"base": "Si", "second": "B", "second_percent": 16, "third": "Zr", "third_percent": 9, "fourth": null, "fourth_percent": 0, "nitrogen": 25}, "nominal_atomic_percent": {"B": 5.91, "N": 15.76, "O": 47.29, "Si": 27.71, "Zr": 3.33}, "method": "One cell of this glass, which learned potentials quenched from the melt and DFT then relaxed. One cell's values scatter about the glass's. Springs kept the hot anions from pairing. So fast a quench leaves more disorder than a real glass has, and the composition may really crystallise or unmix. VASP then calculated the cells in r²SCAN+rVV10 at one k-point, without spin. A cell counts as relaxed if no force is over 0.15 eV/Å. A learned potential proposes how the ions follow a strain or a field, and directions in which it slides are pinned. That can leave one cell's modulus a fifth too high. The moduli are Voigt's averages, an upper bound. Neighbours are counted within 1.32 times the cation's usual distance to its three nearest anions, and their means are over the cations. The mean bond length averages each kind of bond's median. The formation energy is from the elements' crystals and molecules, whose runs had their own cutoff and k-meshes, with no correction. The electrons' responses are plain r²SCAN's. The spectrum is of independent electrons on a finer mesh, with the empty bands raised by HSE06's shift. Tauc's line is fitted where α is 30,000 to 200,000 per cm, and no gap is given where it ends well below the cells' lowest transitions. The index is at 633 nm, from ε∞ in a finite field, with that spectrum's dispersion.", "check_against_measurements": {"summary": "Against measurements on dense films and bulk glasses of oxides and oxynitrides, this method's mean error, and its root-mean-square error in a change, were: density 1% low and 5% (45 cases); Young's modulus 18% low and 21% (29 cases); index 1% high and 3% (34 cases); dielectric constant κ 3% low and 37% (76 cases); Tauc gap 13% low and 23% (31 cases, and 1 with no value). Over amorphous materials of all sorts, they were 1% high and 2% for 50 bond lengths, and 1% high and 13% for 53 coordination numbers. No formation energy or thermal conductivity was compared.", "properties": {"density": {"bar": "met", "least_change_taken_as_resolved": "12%"}, "Young's modulus": {"bar": "missed, with an error in a change of 21% (23% among films), against a bar of 11% and 64% for predicting no change", "least_change_taken_as_resolved": "26%"}, "refractive index": {"bar": "missed, with an error in a change of 4.1% among films, against a bar of 3.5% and 19% for predicting no change", "least_change_taken_as_resolved": "7%"}, "dielectric constant κ": {"bar": "missed, with an error in a change of 37% (45% among films), against a bar of 15% and 90% for predicting no change", "least_change_taken_as_resolved": "45%"}, "Tauc gap": {"bar": "missed, with an error in a change of 23%, against a bar of 9% and 39% for predicting no change", "least_change_taken_as_resolved": "26%"}, "mean bond length": {"bar": "missed, with an error in a change of 2.7% among films, against a bar of 2% and 22% for predicting no change", "least_change_taken_as_resolved": "4%"}, "mean coordination number": {"bar": "missed, with an error in a change of 13% (15% among films), against a bar of 10% and 69% for predicting no change", "least_change_taken_as_resolved": "17%"}}}, "caution": "Some of these results are doubtful; see the notes after them.", "atoms_in_the_cell": {"B": 6, "N": 16, "O": 47, "Si": 28, "Zr": 3}, "density_g_per_cm3": 2.634, "mean_coordination": 3.946, "mean_bond_length_angstrom": 1.672, "formation_energy_ev_per_atom": -2.392, "static_dielectric_constant": 5.602, "refractive_index": 1.657, "tauc_gap_ev": 4.448, "electronic_dielectric_constant": 2.692, "hse06_gap_between_levels_at_gamma_ev": 3.099, "failures": ["It gave no elastic constants. They came out unstable, which this method's noise can cause."], "structure_from_the_learned_potential": {"cubic_cell_side_angstrom": 10.995, "positions_angstrom": {"B": [[3.769, 6.765, 1.231], [4.878, 8.858, 0.295], [10.755, 5.634, 8.526], [4.243, 4.887, 6.333], [10.091, 5.169, 1.868], [8.64, 1.306, 1.47]], "N": [[2.464, 6.593, 0.61], [5.782, 0.438, 9.95], [9.016, 4.313, 1.49], [6.644, 7.066, 6.61], [0.312, 4.472, 1.214], [4.415, 5.675, 5.184], [0.0, 0.153, 3.912], [10.774, 2.848, 10.329], [6.87, 1.246, 4.738], [0.523, 8.693, 10.104], [2.675, 2.018, 8.262], [6.084, 6.877, 3.715], [0.627, 5.743, 9.676], [6.028, 8.773, 10.421], [4.73, 7.8, 1.3], [9.987, 1.735, 1.849]], "O": [[8.042, 2.167, 0.52], [4.979, 9.753, 7.867], [8.804, 9.115, 10.725], [3.185, 3.156, 2.318], [10.115, 6.196, 2.74], [5.159, 2.157, 6.786], [8.905, 2.247, 8.56], [7.936, 0.382, 2.091], [1.525, 5.897, 3.58], [10.398, 4.377, 8.061], [3.3, 1.37, 10.857], [10.586, 9.848, 1.474], [4.462, 3.326, 9.167], [10.161, 6.697, 7.934], [4.452, 8.348, 5.628], [2.689, 0.73, 3.391], [0.47, 8.41, 3.429], [6.72, 9.576, 5.839], [1.824, 0.799, 5.969], [2.017, 10.41, 8.305], [7.402, 9.393, 8.322], [3.274, 3.978, 6.595], [0.154, 1.23, 7.98], [6.824, 3.167, 2.651], [9.1, 2.52, 4.204], [4.027, 9.912, 0.362], [8.508, 4.548, 9.813], [5.602, 9.498, 3.329], [6.85, 4.055, 4.86], [0.586, 8.669, 7.164], [0.747, 2.45, 4.037], [7.892, 6.749, 0.118], [10.746, 6.823, 5.339], [6.508, 4.499, 0.42], [6.475, 6.01, 9.103], [4.554, 2.334, 4.18], [7.835, 4.537, 7.356], [4.554, 0.014, 5.517], [10.163, 0.193, 10.149], [7.271, 8.515, 1.814], [9.038, 9.433, 3.724], [9.038, 8.49, 6.478], [2.315, 3.752, 10.589], [4.838, 1.035, 1.75], [2.405, 7.727, 8.949], [5.242, 4.857, 7.268], [4.154, 5.636, 2.035]], "Si": [[0.24, 6.849, 3.789], [10.357, 1.728, 3.52], [5.307, 1.445, 5.349], [10.409, 7.673, 6.673], [10.235, 1.56, 9.263], [7.486, 2.725, 4.207], [7.528, 3.555, 1.24], [1.677, 0.843, 7.597], [3.165, 2.562, 9.821], [10.312, 9.692, 10.869], [5.861, 8.093, 2.558], [6.049, 9.994, 9.157], [5.072, 9.696, 6.268], [6.63, 5.623, 7.538], [8.879, 3.86, 8.387], [7.499, 8.325, 0.206], [4.006, 2.911, 7.629], [10.512, 9.698, 3.104], [1.544, 7.18, 10.271], [3.82, 1.749, 2.797], [0.781, 4.25, 10.475], [1.37, 8.961, 8.578], [7.307, 5.483, 10.356], [7.505, 8.578, 6.922], [4.638, 0.447, 0.155], [10.159, 3.121, 0.903], [1.449, 0.962, 4.407], [5.423, 7.072, 5.306]], "Zr": [[2.243, 4.884, 2.065], [5.446, 4.892, 3.601], [7.311, 10.398, 3.707]]}}, "structure_relaxed_by_dft": {"cubic_cell_side_angstrom": 10.982, "positions_angstrom": {"B": [[3.749, 6.755, 1.227], [4.869, 8.837, 0.278], [10.724, 5.635, 8.524], [4.227, 4.874, 6.301], [10.064, 5.173, 1.871], [8.639, 1.296, 1.47]], "N": [[2.449, 6.579, 0.613], [5.791, 0.446, 9.945], [9.001, 4.303, 1.5], [6.627, 7.063, 6.6], [0.304, 4.483, 1.21], [4.419, 5.661, 5.158], [0.009, 0.147, 3.901], [10.764, 2.845, 10.317], [6.873, 1.24, 4.731], [0.526, 8.696, 10.092], [2.703, 2.007, 8.252], [6.071, 6.885, 3.707], [0.611, 5.747, 9.67], [6.026, 8.761, 10.4], [4.721, 7.779, 1.284], [9.989, 1.728, 1.84]], "O": [[8.037, 2.166, 0.522], [4.969, 9.751, 7.866], [8.797, 9.111, 10.707], [3.174, 3.114, 2.287], [10.09, 6.196, 2.75], [5.185, 2.171, 6.781], [8.893, 2.238, 8.544], [7.933, 0.381, 2.102], [1.522, 5.881, 3.583], [10.382, 4.373, 8.053], [3.302, 1.372, 10.857], [10.568, 9.839, 1.475], [4.468, 3.333, 9.169], [10.116, 6.694, 7.934], [4.422, 8.339, 5.632], [2.7, 0.703, 3.389], [0.483, 8.394, 3.424], [6.695, 9.56, 5.824], [1.839, 0.797, 5.96], [2.026, 10.396, 8.289], [7.397, 9.399, 8.304], [3.267, 3.952, 6.566], [0.169, 1.237, 7.97], [6.81, 3.166, 2.656], [9.101, 2.528, 4.183], [4.02, 9.897, 0.346], [8.502, 4.545, 9.805], [5.564, 9.501, 3.322], [6.854, 4.061, 4.862], [0.592, 8.651, 7.154], [0.765, 2.444, 4.026], [7.892, 6.743, 0.134], [10.725, 6.81, 5.342], [6.498, 4.509, 0.43], [6.467, 6.013, 9.096], [4.551, 2.33, 4.175], [7.804, 4.524, 7.354], [4.541, 0.026, 5.521], [10.16, 0.199, 10.138], [7.247, 8.532, 1.811], [9.029, 9.402, 3.721], [9.024, 8.494, 6.47], [2.312, 3.748, 10.57], [4.853, 1.025, 1.751], [2.407, 7.714, 8.943], [5.21, 4.862, 7.262], [4.138, 5.619, 2.036]], "Si": [[0.236, 6.837, 3.795], [10.356, 1.722, 3.509], [5.313, 1.447, 5.347], [10.387, 7.665, 6.672], [10.229, 1.562, 9.248], [7.485, 2.725, 4.211], [7.514, 3.548, 1.241], [1.692, 0.846, 7.586], [3.171, 2.557, 9.812], [10.304, 9.689, 10.858], [5.831, 8.096, 2.549], [6.05, 9.995, 9.149], [5.051, 9.689, 6.266], [6.605, 5.62, 7.529], [8.862, 3.853, 8.373], [7.493, 8.322, 0.204], [4.023, 2.919, 7.624], [10.504, 9.677, 3.103], [1.536, 7.172, 10.264], [3.825, 1.726, 2.797], [0.777, 4.253, 10.467], [1.376, 8.951, 8.568], [7.301, 5.483, 10.346], [7.49, 8.572, 6.911], [4.643, 0.446, 0.155], [10.147, 3.119, 0.902], [1.456, 0.949, 4.399], [5.401, 7.07, 5.296]], "Zr": [[2.24, 4.846, 2.076], [5.472, 4.904, 3.573], [7.3, 10.366, 3.702]]}}, "notes_on_the_results": {"known_limit": "Over the 6 cells of amorphous Si₇₅B₁₆Zr₉ oxynitride with 25% N, 3 of the 36 B atoms have only two neighbours. The learned potential's fast quench often leaves such atoms, so boron's coordination here, and the properties that depend on it, needn't be a real glass's."}, "run_times": ["melt and quench on the learned potential PET-MAD-S 1.6 (with VASP's single points, to correct its pressure), 6 runs (100 to 103 atoms): 4,434 to 6,835 s each on 4 vCPUs (AMD EPYC).", "r²SCAN+rVV10 relaxation in VASP, 6 runs (100 to 103 atoms): 289 to 398 s each on 16 vCPUs (AMD EPYC).", "r²SCAN response to a field in VASP, 4 runs (100 to 103 atoms): 878 to 1,930 s each on 16 vCPUs (AMD EPYC, Intel Xeon).", "r²SCAN+rVV10 force constants in VASP, 4 runs (100 to 103 atoms): 470 to 841 s each on 16 vCPUs (AMD EPYC, Intel Xeon).", "r²SCAN+rVV10 elastic constants in VASP, 5 runs (100 to 103 atoms): 698 to 1,059 s each on 16 vCPUs (AMD EPYC, Intel Xeon).", "HSE06 levels in VASP, 4 runs (100 to 103 atoms): 146 to 189 s each on 16 vCPUs (AMD EPYC, Intel Xeon).", "r²SCAN optical spectrum in VASP, 4 runs (100 to 103 atoms): 426 to 662 s each on 16 vCPUs (AMD EPYC, Intel Xeon).", "r²SCAN response to a field in VASP (again, by damped steps, as the Born charges had missed their sum rule) (100 atoms): 1,940 s on 16 vCPUs (AMD EPYC).", "r²SCAN+rVV10 elastic constants in VASP, with no result: 684 s on 16 vCPUs (Intel Xeon)."]}